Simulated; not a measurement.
{"formula": "MgCrO4", "space_group": "Cmcm", "property": "quasiparticle band gap", "method": {"name": "G₀W₀ from r²SCAN with the DFT code's correction for the incomplete basis, without phonons or spin–orbit coupling", "program": "The DFT code, with the basis correction from", "known_error": "In our tests on 28 compounds of Ti, V or Cr, G₀W₀ from r²SCAN with the basis correction and the self-energy's diagonal alone missed 9 measured band gaps by 0.3 eV on average (by 6% in the median) and by 0.9 at worst, and was too wide in 7 and too narrow in 2. It lay from 0.27 eV below to 2.61 eV above the 19 measured optical gaps, which excitons can lower, and differed from them by 32% in the median. Spin–orbit coupling was included in 24 of those tests."}, "notes": ["Excitons absorb light below this gap: by some tens of meV in a covalent semiconductor, by up to several tenths of an eV in an oxide, and by 1 to 4 eV where molecular ions or separate groups, such as NO₂⁻ or VO₄³⁻, hold them.", "Coordinates of k are in the reciprocal axes of the conventional cell."], "structure": {"cell": {"a": 5.485, "b": 8.314, "c": 6.345}, "sites": [["Mg", "4a", 0, 0, 0], ["Cr", "4c", 0, 0.3587, 0.25], ["O", "8f", 0, 0.2467, 0.0438], ["O", "8g", 0.2479, 0.973, 0.25]], "relaxed_in": "r²SCAN", "starting_structure": "a calculated one from the Materials Project"}, "values": {"band_gap_eV": 4.5, "gap_type": "indirect", "valence_top_at": "Γ", "conduction_bottom_at": "zone-boundary point k = (0, 1, 0)", "least_direct_gap_eV": 4.6, "least_direct_gap_at": "Γ", "numerical_error_eV": 0.25, "quasiparticle_weight_at_valence_top": 0.73, "quasiparticle_weight_at_conduction_bottom": 0.74, "gap_between_the_same_states_in_r²SCAN_eV": 2.67, "gap_between_the_same_states_with_bare_exchange_eV": 14.1}, "ground_state": {"method": "r²SCAN", "program": "dft", "energy_above_hull_meV_per_atom": 0, "band_gap_eV": 2.67, "magnetic_order": "none"}, "notes_on_the_results": {"notes": ["On 64 k-points, with the screening and the empty bands cut off at 100 eV, G₀W₀'s gap is an unconverged 4.99 eV between the final edge states. Extrapolating the mesh, from 32 and 64 points, changes that by 0.00 eV. The DFT code's own correction for the incomplete basis, taken from two further runs on that finer mesh, one without it and one with it and with the program's own choice of bands and screening cutoff, changes it by −0.49 eV. The numerical error is about ±0.25 eV, mostly from the basis. The basis's share of that error isn't measured for this crystal, but is taken as 40% of the correction, and at least 0.25 eV.", "The compact d levels of Cr converge very slowly with the basis in GW, so where they form a band edge, the gap rests on the DFT code's correction for that basis, and may be off by a few tenths of an eV. Its accuracy isn't established for Cr, where the error may be larger.", "As is usual, this G₀W₀ takes only the self-energy's diagonal, and linearises the quasiparticle equation. The weights Z are from the runs without the basis correction.", "The DFT code gives the quasiparticle levels and their correction for the basis, and our own scripts extrapolate them in k-points and interpolate them onto a denser mesh of k-points."]}, "run_times": {"this_property": ["G₀W₀@r²SCAN quasiparticle energies with their ground state (12 atoms, 32 k-points, 376 bands, 100 eV screening cutoff): 32 s on 4 vCPUs (AMD EPYC).", "G₀W₀@r²SCAN quasiparticle energies with their ground state (12 atoms, 64 k-points, 376 bands, 100 eV screening cutoff): 22 s on 16 vCPUs (AMD EPYC).", "r²SCAN single point with band energies (12 atoms, 60 k-points, bands at 15 k-points): 9 s on 4 vCPUs (AMD EPYC).", "G₀W₀@r²SCAN quasiparticle energies without the basis correction, with their ground state (12 atoms, 64 k-points, 376 bands, 100 eV screening cutoff): 56 s on 4 vCPUs (Intel Xeon).", "G₀W₀@r²SCAN quasiparticle energies with the basis correction, with their ground state (12 atoms, 64 k-points, 268 bands, 100 eV screening cutoff): 59 s on 4 vCPUs (Intel Xeon).", "Together these used 16 vCPU-minutes."]}}